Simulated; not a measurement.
{"formula": "ZrFe2", "space_group": "Fd-3m", "property": "the elastic constants, and the bulk, shear and Young's moduli", "method": {"name": "small strains, starting from the crystal as relaxed in rev-vdW-DF2", "program": "VASP 6.6.1", "run_in": "rev-vdW-DF2", "as_run": ["VASP strained the relaxed crystal, in rev-vdW-DF2."], "in_general": "The cell is strained slightly along each independent direction, its atoms are relaxed, and the elastic constants are read from the stresses, in the ground state's own method and magnetic order. The moduli are Hill's means for a dense polycrystal at 0 K. They say how a perfect crystal gives at first, and nothing of when it yields or breaks. Our DFT code, VASP or ABINIT gives the forces and stresses, and our own scripts fit the constants to them. Outside our DFT code they also relax the atoms, and they correct VASP's stress for its cutoff."}, "notes": ["VASP strained the relaxed crystal, in rev-vdW-DF2."], "structure": {"origin_choice": 2, "cell": {"a": 6.976}, "sites": [["Zr", "8a", 0.125, 0.125, 0.125], ["Fe", "16d", 0.5, 0.5, 0.5]], "relaxed_in": "rev-vdW-DF2", "starting_structure": "a measured one from the Crystallography Open Database"}, "values": {"bulk_modulus_in_GPa": 163, "shear_modulus_in_GPa": 68, "Young's_modulus_in_GPa": 180}, "notes_on_the_results": {"notes": ["Elastic constants in GPa (atoms relaxed under strains of about 2%): C₁₁ = 233, C₁₂ = 128, C₄₄ = 81.0.", "A polycrystal, by Hill's mean: bulk modulus 163 GPa, shear modulus 68.2 GPa, Young's modulus 180 GPa, Poisson's ratio 0.32."]}, "run_times": {"this_calculation": ["The learned potential PET-OMat, finite-difference Hessian to precondition DFT's relaxation, 3 runs (6 atoms): 1 to 9 s each on 4 vCPUs (Intel Xeon), summing to 19 s.", "VASP, rev-vdW-DF2 relaxation in a fixed cell for the elastic constants, 3 runs (6 atoms, 14×14×14 k-mesh, spin-polarised): from 3.8 min (1 step) to 27 min (3 steps) on 16 vCPUs (Intel Xeon), summing to 57 min.", "Together these used 15 vCPU-hours."]}}